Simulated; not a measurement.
{"title": "Selective deposition: the packing of a layer of CF₃C₂H₄SH [3,3,3-trifluoropropanethiol] on amorphous HfO₂ with 6.7 OH per nm²", "series": [{"series": "Selective deposition: a layer of CF₃C₂H₄SH [3,3,3-trifluoropropanethiol] on each surface", "what_changes": "the surface"}, {"series": "Selective deposition: a layer of each inhibitor on amorphous HfO₂ with 6.7 OH per nm²", "what_changes": "the inhibitor"}], "layer": "a layer of C₃H₄SF₃ from CF₃C₂H₄SH, held by S–Hf bonds, in place of some of the face's OH", "equation": "CF₃C₂H₄SH + OH* → C₃H₄SF₃* + H₂O", "notation": "A star marks what is bound to the surface.", "method": {"slab": "The slab was cut from a glass that the learned potential PET-MAD-S 1.6 quenched from the melt, and that r²SCAN+rVV10 relaxed to zero stress. Its lower part is held, and carries three split water molecules. That potential placed the water, and annealed the slab, and r²SCAN+rVV10 then chose among several forms. For this record DFT relaxed all but the 49 held atoms of the slab's 105 (Hf₂₈H₁₄O₆₃), in a periodic cell of 11.05 by 10.82 Å at 92° (1.19 nm²) that is 32.5 Å high.", "dft": "Plane-wave PAW DFT, with a cutoff of 570 eV (around which the plane waves fade out), the Γ point alone, Gaussian smearing of 0.01 eV and a dipole correction. Each gas is one molecule in a box, at the same cutoff. Structures were converged on r²SCAN+rVV10's own forces, nearly always to 0.04 eV/Å, and to 0.1 unless a doubt says otherwise, by our optimiser, in which a learned potential only chooses the next point. Each energy is then a single point with a search for lower electronic states, magnetic ones included. The values in HSE06-D3(BJ), optB88-vdW, rev-vdW-DF2 and ωB97M-V are such single points on r²SCAN+rVV10's structures, and not those methods' own minima or saddles.", "form": "Its form is the product of a first reaction on the clean face: condensation of its S–H with the face's O–H group. Our rule on r²SCAN+rVV10's rates picked it as the likeliest to last, of the forms that were calculated.", "search": "Molecules were added one at a time, from 405 starts in all, which the potential PET-MAD (PET-MAD-S 1.6, learned from r²SCAN without spin), with D3(BJ) added, relaxed and ranked. In that search each took the lowest site that was left, and the earlier ones kept theirs, though DFT may have preferred other sites at each coverage. The best were also annealed from 450 K with a second learned potential. At each listed coverage DFT took a few steps from the best few of each search, and relaxed the lowest. A lower packing may exist."}, "known_errors": ["This method's transition states missed our check against measurements: r²SCAN+rVV10 put 18 of 19, mostly of small molecules on silicon and metals, lower against the gas than experiments do, and was off by 0.38 eV on average (76% of their mean size, or 3.7 decades in a rate at 250 °C), and rev-vdW-DF2 by 0.30 eV (59%). A second check judged r²SCAN+rVV10's mean errors by pass marks that we fixed beforehand. Its measurements are mostly of small molecules, and its desorptions mostly of weakly bound ones, near 200 K. The 55 free-energy barriers to desorption from metals were 22% off, mostly too high, which passes, but is no better than guessing one value for all (rev-vdW-DF2 was 30% off, mostly too low, and misses). Without Au and Ag r²SCAN+rVV10's error is 32%, which would miss. The 31 on bare oxides and graphite were 18% off, which passes (rev-vdW-DF2 was 29% off, and misses). The 20 prefactors of desorption were 1.5 decades off, mostly too high, which only just passes, but is no better than guessing one value for all. The 16 free-energy barriers to a first reaction on metals were 26% off, mostly too low, which misses (rev-vdW-DF2 was 26% off, mostly too low, and misses). The 14 free-energy barriers to a layer's decomposition on metals were 51% off, mostly too high, which misses, and is no better than guessing one value for all (rev-vdW-DF2 was 50% off, and misses). The worst was four times too high, in a perfect layer that left its fragments no free site, and 3 more layers gave no value. The 10 chances that a precursor reacts at a collision were 4.2 decades off, too high in 8, which misses, and is no better than guessing one value for all (rev-vdW-DF2 was 4.0 decades off, too high in 8, and misses). About half of those references are our estimates from the dose that saturates a face, whereas the calculation is for its best site. The 12 chances that H₂ or CH₄ reacts at a collision with a metal were 1.6 decades off, too high in 12, which passes (rev-vdW-DF2 was 1.0 decades off, too high in 10, and passes). The 43 full layers' densities were 27% off, which misses. On metals the outcome was right for 42 of 43 molecules that react on heating, and 18 of 27 that leave whole, which misses. Another 5 of its slowest cases hadn't ended. No rate was checked for a precursor of Mo, Ru or Hf, on a native oxide, or for any precursor on a layer.", "Of 30 random early layers that were searched again, twice as hard and from another seed, 28 (nine on conductors) were compared in r²SCAN+rVV10, as the other two had since been given another form. The full layer's count changed in 10 (36%), by one molecule in seven and by two in three, so its density is rough. At the same coverage the mean energy of adding moved by 0.05 eV on average (4% of its mean size), either way. The first molecule's moved by over 0.1 eV in five, and by 0.69 eV (32%) at most.", "This is one patch of 1.2 nm² of one glass, whose sites differ from each other and from other patches'.", "Every molecule takes one form, that of the first on the clean face, and counts only if it lies about as close to the face as that. Later reactions, such as further bonds to the face or cross-links, are left out, as are the barriers to adding each molecule. The cell holds a whole number of molecules, so the density comes in steps of 0.84 per nm². A real layer has disorder and gaps that so small a cell can't show.", "Energies are electronic ones, extrapolated to no smearing, with no zero-point, thermal or entropy terms and no spin–orbit coupling. They hold for this slab and coverage, and the slab's size wasn't varied for this case.", "These are calculated steps on ideal slabs, and no forecast of whether or where a film grows, even where the methods agree. A rule that we built on such steps called 22 of 50 published cases of selective deposition rightly (44%), where always saying “no selectivity” gets 25."], "coverages": {"about": "An energy of adding is the equation's, for each molecule that was added since the row before, and is negative where that is favourable. Heights are those of each molecule's top atom above the clean face's four highest heavy atoms. The hidden share and the widest opening (a circle's diameter) are of the molecules' van der Waals spheres, seen from straight above. The spacing is the mean distance to the nearest molecule's foot. Charges are Bader's, for each molecule's largest fragment. All but the energies are r²SCAN+rVV10's.", "in_order": [{"molecules": 0, "per_nm2": 0.0, "protons_on_the_face": {"O–H": 8}, "dipole_e_Å": 0.45, "levels_from_the_vacuum_eV": {"highest_filled": -5.68, "lowest_empty": -1.4}}, {"molecules": 1, "per_nm2": 0.8, "energy_of_adding_eV": {"r²SCAN+rVV10": -0.22, "rev-vdW-DF2": -0.1, "optB88-vdW": -0.23, "HSE06-D3(BJ)": -0.44, "ωB97M-V": -0.25}, "bonds_to_the_face": {"S–Hf": {"for_each_molecule": 2.0, "mean_Å": 2.71}}, "heights_Å": [1.9], "spacing_Å": 10.8, "hidden_share": 0.27, "widest_opening_Å": 8.2, "charge_e": -0.67, "protons_on_the_face": {"O–H": 7}, "dipole_e_Å": 0.27, "levels_from_the_vacuum_eV": {"highest_filled": -5.97, "lowest_empty": -1.65}}, {"molecules": 2, "per_nm2": 1.7, "bonds_to_the_face": {"S–Hf": {"for_each_molecule": 1.5, "mean_Å": 2.66}}, "heights_Å": [1.8, 2.8], "spacing_Å": 4.8, "hidden_share": 0.53, "widest_opening_Å": 5.2, "charge_e": -0.66, "protons_on_the_face": {"O–H": 6}, "dipole_e_Å": 0.0, "levels_from_the_vacuum_eV": {"highest_filled": -6.03, "lowest_empty": -2.09}}, {"molecules": 3, "per_nm2": 2.5, "bonds_to_the_face": {"S–Hf": {"for_each_molecule": 2.0, "mean_Å": 2.69}}, "heights_Å": [1.8, 2.7, 3.9], "spacing_Å": 4.1, "hidden_share": 0.71, "widest_opening_Å": 4.0, "charge_e": -0.63, "protons_on_the_face": {"O–H": 5}, "dipole_e_Å": -0.02, "levels_from_the_vacuum_eV": {"highest_filled": -6.5, "lowest_empty": -2.18}}, {"molecules": 4, "per_nm2": 3.3, "is": "the full layer", "bonds_to_the_face": {"S–Hf": {"for_each_molecule": 1.8, "mean_Å": 2.66}}, "heights_Å": [1.8, 2.7, 4.0, 5.5], "spacing_Å": 3.6, "hidden_share": 0.89, "widest_opening_Å": 1.5, "charge_e": -0.61, "protons_on_the_face": {"O–H": 4}, "dipole_e_Å": -0.28, "levels_from_the_vacuum_eV": {"highest_filled": -6.46, "lowest_empty": -2.59}}, {"molecules": 5, "per_nm2": 4.2, "is": "one more than the full layer", "bonds_to_the_face": {"S–Hf": {"for_each_molecule": 1.8, "mean_Å": 2.64}}, "heights_Å": [2.3, 2.5, 4.4, 4.9, 5.7], "spacing_Å": 3.2, "hidden_share": 0.96, "widest_opening_Å": 1.3, "charge_e": -0.61, "protons_on_the_face": {"O–H": 3}, "dipole_e_Å": -0.51, "levels_from_the_vacuum_eV": {"highest_filled": -6.37, "lowest_empty": -3.0}}]}, "full_layer": {"criterion": "By our own criterion the layer is full once further molecules would each gain over 0.5 eV less than the first, on average. That is the least limit that we use.", "molecules": 4, "per_nm2": 3.3, "count_by_each_method_among_the_listed_coverages": {"r²SCAN+rVV10": 4, "rev-vdW-DF2": 4, "optB88-vdW": 4, "HSE06-D3(BJ)": 4, "ωB97M-V": 4}}, "values": [{"quantity": "the energy of adding the first molecule", "eV": {"r²SCAN+rVV10": -0.22, "rev-vdW-DF2": -0.1, "optB88-vdW": -0.23, "HSE06-D3(BJ)": -0.44, "ωB97M-V": -0.25}, "agreement": "The slab's 5 methods with dispersion agree on the sign, and span 0.34 eV, or 155% of r²SCAN+rVV10's value."}, {"quantity": "the mean energy of adding a molecule, up to the full layer", "eV": {"r²SCAN+rVV10": -0.15, "rev-vdW-DF2": -0.09, "optB88-vdW": -0.23, "HSE06-D3(BJ)": -0.33, "ωB97M-V": -0.18}, "agreement": "The slab's 5 methods with dispersion agree on the sign, and span 0.24 eV, or 160% of r²SCAN+rVV10's value."}], "structure": {"about": "The full layer as r²SCAN+rVV10 relaxed it, in Å, without the hydrogens on carbon. The vacuum lies along +z.", "cell_in_the_plane": [[11.05, 0.0], [-0.3, 10.82]], "molecules": ["F -0.95 -0.59 18.38; C -0.10 -0.97 19.37; F -0.13 0.00 20.30; F -0.62 -2.08 19.92; C 1.29 -1.21 18.84; C 1.87 0.02 18.16; S 3.39 -0.41 17.23", "F 11.48 3.50 18.82; C 10.21 3.34 18.42; F 10.26 2.82 17.16; F 9.65 2.40 19.20; C 9.44 4.64 18.45; C 7.99 4.40 18.05; S 7.08 5.95 17.74", "F 4.97 8.88 21.62; C 5.57 8.70 20.43; F 6.72 8.04 20.65; F 4.77 7.87 19.72; C 5.79 10.00 19.71; C 6.36 9.78 18.33; S 6.46 11.36 17.42", "F 0.68 5.97 23.09; C 0.94 6.28 21.81; F -0.23 6.15 21.13; F 1.26 7.59 21.77; C 2.01 5.41 21.22; C 2.35 5.80 19.79; S 3.65 4.70 19.14"], "atoms_of_the_face_that_they_are_bonded_to": "Hf 4.52 5.55 16.94; Hf 2.22 10.08 14.73; Hf 7.51 6.66 15.27; Hf 7.88 0.27 15.16; Hf 4.61 1.71 15.99"}, "run_times": ["search for a layer's packing with the learned potential PET-MAD and D3(BJ), 7 runs (116 to 182 atoms): 363 to 599 s each on 32 vCPUs (AMD EPYC, Intel Xeon).", "r²SCAN+rVV10 relaxation, with the learned potential PET-MAD choosing the steps, 3 runs (105 to 132 atoms): 37 to 175 s each on 16 vCPUs (AMD EPYC, Intel Xeon).", "r²SCAN+rVV10 single point, with a search for lower electronic states, 9 runs (105 to 159 atoms): 141 to 553 s each on 16 vCPUs (AMD EPYC, Intel Xeon).", "anneals by molecular dynamics, and relaxations with a learned potential, and not DFT, 6 runs (114 to 159 atoms): 107 to 160 s each on one shared H100.", "r²SCAN+rVV10 start of a relaxation, with the learned potential PET-MAD choosing the steps, 30 runs (114 to 159 atoms): 55 to 448 s each on 16 vCPUs (AMD EPYC, Intel Xeon).", "r²SCAN+rVV10 relaxation of a molecule in the DFT code, with the learned potential PET-MAD choosing the steps, 2 runs (3 to 12 atoms): 22 to 67 s each on 8 vCPUs (AMD EPYC, Intel Xeon).", "r²SCAN+rVV10 single point of a molecule in the DFT code, with a search for lower electronic states, 2 runs (3 to 12 atoms): 60 to 92 s each on 8 vCPUs (Intel Xeon).", "search for a layer's weakest molecule with the learned potential PET-MAD and D3(BJ) (149 atoms): 69 s on 16 vCPUs (Intel Xeon).", "rev-vdW-DF2 single point, with a search for lower electronic states, 6 runs (105 to 150 atoms): 64 to 116 s each on 16 vCPUs (AMD EPYC, Intel Xeon).", "optB88-vdW single point, with a search for lower electronic states, 6 runs (105 to 150 atoms): 76 to 206 s each on 16 vCPUs (AMD EPYC, Intel Xeon).", "HSE06-D3(BJ) single point, with a search for lower electronic states (105 atoms): 29 s on one H200.", "ωB97M-V single point, with a search for lower electronic states (105 atoms): 53 s on one H200.", "HSE06-D3(BJ) single point, with a search for lower electronic states, 5 runs (114 to 150 atoms): 579 to 2,073 s each on 16 vCPUs (AMD EPYC, Intel Xeon).", "ωB97M-V single point, with a search for lower electronic states, 4 runs (114 to 141 atoms): 1,466 to 4,587 s each on 16 vCPUs (AMD EPYC, Intel Xeon).", "a run of the DFT code that needed more memory (150 atoms): 1,376 s on 16 vCPUs (AMD EPYC).", "ωB97M-V single point, with a search for lower electronic states (150 atoms): 4,342 s on 32 vCPUs (Intel Xeon).", "rev-vdW-DF2 single point of a molecule in the DFT code, with a search for lower electronic states, 2 runs (3 to 12 atoms): 12 to 84 s each on 8 vCPUs (AMD EPYC, Intel Xeon).", "optB88-vdW single point of a molecule in the DFT code, with a search for lower electronic states, 2 runs (3 to 12 atoms): 13 to 73 s each on 8 vCPUs (AMD EPYC, Intel Xeon).", "HSE06-D3(BJ) single point of a molecule in the DFT code, with a search for lower electronic states, 2 runs (3 to 12 atoms): 13 to 96 s each on 8 vCPUs (AMD EPYC, Intel Xeon).", "ωB97M-V single point of a molecule in the DFT code, with a search for lower electronic states, 2 runs (3 to 12 atoms): 32 to 287 s each on 8 vCPUs (AMD EPYC, Intel Xeon)."]}